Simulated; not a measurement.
{"property": "formation energy and charge levels of a defect in a 2D semiconductor or insulator", "host": "monolayer WTe₂ (2H)", "formula": "WTe2", "defect": "the atoms of OH on a site of Te", "symbol": "OH_Te", "series": ["Groups on a site of Te, in monolayer WTe₂, with what is put in changing", "Monolayers with OH on the site of an anion, with the host changing"], "method": "Plane-wave PAW DFT in our DFT code, on a free-standing monolayer that repeats only in its plane, with no symmetry and no vibrations. r²SCAN+rVV10 made 102 rough relaxations in a cell of 36 sites at one k-point, from different sites, remade bonds, random moves and net spins, and from the lowest neutral shapes among 120 relaxations in the learned potential PET-MAD and in another. r²SCAN+rVV10 relaxed the lowest few at each charge in the main cell of 108 sites at Γ, and HSE06, which has no dispersion here, relaxed the lowest few of those, and each charge's shape at the next. r²SCAN+rVV10 also tried HSE06's lowest. rev-vdW-DF2 relaxed only r²SCAN+rVV10's lowest, or failing that HSE06's. Each of these three functionals has its own lattice, which is held. Forces were brought under 0.025 eV/Å. The charges from −2 to +2 were tried. The screened hybrid is a single point on HSE06's structure. It is r²SCAN with a share of exact exchange that follows the sheet's calculated screening, from 5% at short range to 100% at long range. Spin–orbit coupling is only in the values that name it, which are single points with any moment along the normal. Each listed charge's lowest state in the main cell was tested by our DFT code's search for lower electronic states. A charged cell is corrected to a lone defect by our own form of the dielectric-slab correction (after Komsa and others, Phys. Rev. X 4, 031044), with r²SCAN+rVV10's static polarisabilities and the far atoms' potentials.", "lab_check_and_known_error": "This kind missed its lab check for levels, sites and ionisation energies, and passed it for the type of doping. The levels were measured by tunnelling in Mo and W dichalcogenides on substrates, while these sheets are free, and are themselves uncertain by 0.1 to 0.35 eV. With spin–orbit shifts added, HSE06's one-electron levels missed 21 measured depths by 0.30 eV on average (14% of the gap, against a mark of 10%), mostly by being shallower, and ordered 87% of clearly different pairs rightly. Its charge transition levels missed 12 by 0.29 eV (15%), the screened hybrid's by 0.27 (14%), and both ordered only 55% rightly. HSE06 had the measured type of doping in 24 of 26 cases, and the site, shape or spin in 10 of 14, some of them measured on thicker crystals, and two hosts' ionisation energies missed by 3% on average. Before doubtful measurements were set aside those were 25 of 29, 10 of 15 and, for three hosts, 6%. No formation energy was checked against a measurement. In r²SCAN+rVV10, and mostly in Mo and W dichalcogenides, a cell about twice as large moved formation energies and levels by 0.02 eV on average (under 1% of the mean energy or gap), though a shallow carrier's can move by 0.2. In that functional VASP repeated 49 formation energies to 0.02 eV on average (0.7% of their mean size), and 99 levels to under 0.01 eV (0.3% of the gap). In 59 cases from across this kind, a search with three times the starts found an HSE06 state that was over 0.1 eV lower (4% of a typical gap) at 10 of 195 charges, by up to 0.85 eV, though at none in a Mo or W dichalcogenide.", "definitions": "A defect counts as named while its guests stay near their sites and no other atom leaves its own by most of a bond. Other defects of the same atoms, such as swaps, weren't searched in full. Charge transition levels are thermodynamic, between the lowest shapes and spins found at each charge, and include the weakly screened energy of charging a sheet in vacuum. Of the band gaps, only the screened hybrid's and G₀W₀'s have that energy too, so a level just beyond another method's edge (a negative depth) can be inside a free sheet's gap. The screened hybrid's depths can be a few tenths of an eV too large, as its gap is mostly wider than G₀W₀'s and lacks spin–orbit coupling. A substrate or a dielectric would narrow the gap, and make donors and acceptors shallower. A carrier spreads over the cell if its mean weight on the outer half of the atoms is over 60% of that on all. A charge that is only such a carrier isn't counted, and a method that doesn't hold a charge has no value for its levels. A defect that is positive at mid-gap acts as a donor, and one that is negative as an acceptor, while a neutral one may still be a deep trap. There two charges are given where a level lies within 0.1 eV, and a neutral defect's spread carrier counts as given up. The screening length is 2π times the in-plane polarisability. One-electron levels are Kohn–Sham eigenvalues above that method's valence band, aligned by the far atoms with no charge correction. They're among the ten bands on either side of the last filled one, less those that spread over the cell. Without spin or spin–orbit coupling each holds two electrons. HSE06's solid reservoirs have r²SCAN+rVV10's cells, which are scaled to its own minimum unless they hold layers, chains or molecules. In a limit that is rich in one of the host's elements, the monolayer sets the other's, and no further compound is considered. A method in which the monolayer is unstable against its elements has no such limits. Heights count from the bent sheet, and nearest atoms are in Å from the defect's middle, with z along the normal. Moments are Hirshfeld's. A small v is a vacancy.", "notes": ["This semiconducting 2H form of WTe₂ is metastable. In r²SCAN+rVV10 the 1T′ monolayer is 0.12 eV lower for each formula unit.", "In HSE06 and r²SCAN+rVV10 neutral OH_Te is metastable, since the same atoms are lower as another defect, which is described at the end. No barrier between them was calculated, and no other neutral value is of that form.", "OH_Te(-1) is counted, in r²SCAN+rVV10 and the runs that start from it, with a net spin of 0 μB.", "OH_Te(-1) has another spin within 0.05 eV in HSE06, so its spin is undecided.", "At the charge +2, r²SCAN+rVV10 didn't hold a further hole at the defect.", "In HSE06 the level to the charge -2 lies well inside the conduction band, and isn't listed.", "In HSE06 the charge -1 is stable over less than 0.15 eV, which is within the method's error."], "host_values": {"lattice_constants_Å": {"HSE06": [3.52], "r²SCAN+rVV10": [3.538], "rev-vdW-DF2": [3.541]}, "bonds_in_HSE06_Å": {"W–Te": [2.71]}, "band_gap_eV": {"HSE06": 1.53, "screened hybrid": 1.9, "r²SCAN+rVV10": 1.18, "rev-vdW-DF2": 1.1, "r²SCAN+rVV10 with spin–orbit coupling": 0.86, "G₀W₀ from r²SCAN, on HSE06's structure": 1.71}, "valence_band_from_the_vacuum_eV": {"HSE06": -5.0, "screened hybrid": -5.2, "r²SCAN+rVV10": -4.88, "rev-vdW-DF2": -4.9, "r²SCAN+rVV10 with spin–orbit coupling": -4.59}, "static_screening_length_in_r²SCAN+rVV10_Å": 61.4, "carriers_trapped_by_the_perfect_sheet": {"about": "In the same cells and methods, the sheet with no defect was searched for a pair of holes or of electrons that traps itself, from joined atoms and broken bonds, and in HSE06 for a single carrier, from a few distortions. A positive depth means that they are lower trapped than in the band, and a negative one that the state is metastable. No barrier to trapping was calculated, and none of this was checked against a measurement.", "states": [{"carriers": "an electron", "structure_in_HSE06": "No bond is made or broken. The largest moment is 0.49 μB, on W.", "transition": "(0/-1)", "below_the_conduction_band_eV": {"HSE06": -0.28, "screened hybrid": -0.08}}]}, "formation_energy_eV_per_formula_unit": {"HSE06": -0.39, "r²SCAN+rVV10": 0.01, "rev-vdW-DF2": 0.06}}, "formation_energy_when_neutral_eV": {"caution": "Some of these results are doubtful; see the notes after them.", "from O₂ gas, H₂ gas and solid Te (P3_121)": {"HSE06": -0.97, "r²SCAN+rVV10": -1.43, "rev-vdW-DF2": -1.42}, "on the two limits": "They are lower bounds, since a guest's own compounds with the host's elements may form first, which can raise them by several eV.", "W-rich, with O from O₂ gas and H from H₂ gas": {"HSE06": -1.16}, "Te-rich, with O from O₂ gas and H from H₂ gas": {"HSE06": -0.97}, "notes_on_the_results": {"caution": ["At the charge 0 the same atoms were 0.2 eV lower as another defect, in HSE06, which isn't counted."]}}, "charge_with_the_Fermi_level_at_mid_gap": {"HSE06": "0", "screened hybrid": "+1 or 0", "r²SCAN+rVV10": "+1 or 0", "rev-vdW-DF2": "+1 or 0"}, "charges_stable_within_the_gap": {"HSE06": [1, 0, -1], "screened hybrid": [1, 0, -1]}, "charge_transition_levels": [{"transition": "(+1/0)", "caution": "Some of these results are doubtful; see the notes after them.", "from_the_vacuum_eV": {"HSE06": -4.37, "screened hybrid": -4.33, "r²SCAN+rVV10": -4.38, "rev-vdW-DF2": -4.33, "r²SCAN+rVV10 with spin–orbit coupling": -4.37}, "above_the_valence_band_eV": {"HSE06": 0.62, "screened hybrid": 0.87, "r²SCAN+rVV10": 0.5, "rev-vdW-DF2": 0.56, "r²SCAN+rVV10 with spin–orbit coupling": 0.22}, "below_the_conduction_band_eV": {"HSE06": 0.9, "screened hybrid": 1.03, "r²SCAN+rVV10": 0.67, "rev-vdW-DF2": 0.53, "r²SCAN+rVV10 with spin–orbit coupling": 0.64}, "notes_on_the_results": {"caution": ["At the charge +1 the same atoms were 0.2 eV lower as another defect, in r²SCAN+rVV10's rough search, which isn't counted. At the charge 0 the same atoms were 0.2 eV lower as another defect, in HSE06, which isn't counted."]}}, {"transition": "(0/-1)", "caution": "Some of these results are doubtful; see the notes after them.", "from_the_vacuum_eV": {"HSE06": -3.54, "screened hybrid": -3.51, "r²SCAN+rVV10": -3.57, "rev-vdW-DF2": -3.78, "r²SCAN+rVV10 with spin–orbit coupling": -3.58}, "above_the_valence_band_eV": {"HSE06": 1.46, "screened hybrid": 1.69, "r²SCAN+rVV10": 1.31, "rev-vdW-DF2": 1.12, "r²SCAN+rVV10 with spin–orbit coupling": 1.01}, "below_the_conduction_band_eV": {"HSE06": 0.07, "screened hybrid": 0.21, "r²SCAN+rVV10": -0.14, "rev-vdW-DF2": -0.02, "r²SCAN+rVV10 with spin–orbit coupling": -0.15}, "notes_on_the_results": {"caution": ["At the charge -1, r²SCAN+rVV10 has another shape or spin than HSE06, and rev-vdW-DF2 starts from that. At the charge 0 the same atoms were 0.2 eV lower as another defect, in HSE06, which isn't counted."]}}], "agreement_of_the_methods": "HSE06, r²SCAN+rVV10 and rev-vdW-DF2 agree on the sign of the formation energy from the elements, and span 0.46 eV, or 32% of the largest. HSE06, screened hybrid, r²SCAN+rVV10 and rev-vdW-DF2 agree on its charge at mid-gap, though a level lies close to there. From the vacuum, the 4 functionals' (+1/0) levels span 0.05 eV, or 3% of HSE06's gap. From the vacuum, the 4 functionals' (0/-1) levels span 0.27 eV, or 18% of HSE06's gap.", "states": [{"charge": 1, "method": "HSE06", "net_spin_μB": 0, "structure": "One O lies 0.88 Å inwards from a site of Te, with 3 W at 2.06 and 2.08 (×2) Å. One H lies 0.16 Å from the sheet's middle plane, in a hollow, with 3 W at 1.95 (×2) and 2.00 Å. Of the host's atoms, these have drawn together: W–W from 3.52 to 3.17 Å (×3).", "Bader_charges_e": ["O -1.17", "H -0.40"], "one_electron_levels_in_the_gap_eV": {"HSE06": [], "r²SCAN+rVV10 with spin–orbit coupling": []}, "charge_correction_eV": 0.65, "nearest_atoms": ["O -0.89 0.52 0.82", "H 0.89 -0.52 -0.24", "W -0.88 -1.32 -0.15", "W 0.71 1.42 -0.15", "W 2.62 -1.51 -0.08", "W -2.46 1.42 -0.15", "Te 0.85 -2.58 -1.88", "Te 2.66 0.55 -1.88", "Te 0.81 -2.47 1.72", "Te 2.55 0.53 1.72", "Te -0.89 0.51 -2.19", "Te 0.83 3.44 1.71", "Te -2.56 -2.44 1.71", "Te -2.59 3.44 1.70", "Te -4.27 0.52 1.70", "W 4.39 1.54 -0.03", "W 0.86 -4.57 -0.03", "W -0.87 4.54 -0.07", "W -4.36 -1.51 -0.07"]}, {"charge": 0, "method": "HSE06", "net_spin_μB": 1, "structure": "One O lies 0.86 Å inwards and 0.19 Å sideways from a site of Te, with 3 W at 2.04 and 2.06 (×2) Å. One H lies 0.13 Å from the sheet's middle plane, bridging two atoms, with 2 W at 1.84 Å. Of the host's atoms, these have drawn together: W–W from 3.52 to 3.09 Å and W–W from 3.52 to 3.14 Å (×2).", "largest_moments_μB": ["W 0.81", "W 0.06", "W 0.06"], "Bader_charges_e": ["O -1.16", "H -0.34"], "one_electron_levels_in_the_gap_eV": {"HSE06": ["0.16: up, filled, 68% on W, 27% on Te, 5% on H"], "r²SCAN+rVV10 with spin–orbit coupling": ["0.10: filled"]}, "nearest_atoms": ["O -0.85 0.49 0.84", "H 0.85 -0.49 -0.22", "W -0.79 -1.33 -0.13", "W 0.76 1.35 -0.13", "W -2.38 1.37 -0.18", "W 3.09 -1.78 -0.05", "Te 1.07 -2.60 -1.78", "Te 2.79 0.37 -1.78", "Te -0.80 0.46 -2.20", "Te 1.03 -2.51 1.65", "Te 2.69 0.37 1.65", "Te 0.98 3.32 1.73", "Te -2.39 -2.51 1.73", "Te -2.44 3.36 1.70", "Te -4.13 0.43 1.70", "W -0.70 4.44 -0.08", "W -4.20 -1.61 -0.08"], "next_states_found": [{"higher_by_eV": {"HSE06": 0.06}, "net_spin_μB": 1, "structure": "One O lies 0.89 Å inwards and 0.06 Å sideways from a site of Te, with 3 W at 2.06 Å. One H lies in the sheet's middle plane, bridging two atoms, with 2 W at 1.85 and 1.98 Å. Of the host's atoms, these have drawn together: W–W from 3.52 to 3.13 Å and W–W from 3.52 to 3.15 Å."}]}, {"charge": -1, "method": "HSE06", "net_spin_μB": 2, "structure": "One O lies 0.82 Å inwards and 0.28 Å sideways from a site of Te, with 3 W at 2.03 and 2.06 (×2) Å. One H lies 0.13 Å from the sheet's middle plane, bridging two atoms, with 2 W at 1.82 and 1.84 Å. Of the host's atoms, these have drawn together: W–W from 3.52 to 3.02 Å, W–W from 3.52 to 3.04 Å and W–W from 3.52 to 3.14 Å.", "largest_moments_μB": ["W 0.80", "W 0.78", "W 0.18", "W 0.07", "W 0.05", "W -0.05", "W -0.05"], "Bader_charges_e": ["O -1.16", "H -0.35"], "one_electron_levels_in_the_gap_eV": {"HSE06": ["0.19: up, filled, 69% on W, 26% on Te, 5% on H", "0.66: up, filled, 74% on W, 23% on Te"], "r²SCAN+rVV10 with spin–orbit coupling": ["0.42 (×2): filled"]}, "charge_correction_eV": 0.67, "nearest_atoms": ["O -0.85 0.51 0.86", "H 0.85 -0.51 -0.23", "W 0.75 1.31 -0.16", "W -0.81 -1.28 -0.16", "W -2.39 1.32 -0.19", "Te 2.76 0.26 -1.80", "W 3.06 -1.89 -0.07", "Te 2.65 0.26 1.63", "Te 1.01 -2.75 -1.74", "Te -0.81 0.43 -2.24", "Te 0.96 -2.65 1.58", "Te -2.46 3.29 1.69", "Te -4.12 0.32 1.69", "Te -2.37 -2.68 1.64", "Te 0.97 3.24 1.73", "W -0.72 4.35 -0.09", "W 4.56 1.31 -0.04", "W -4.23 -1.72 -0.08"], "next_states_found": [{"higher_by_eV": {"HSE06": 0.01}, "net_spin_μB": 0, "structure": "One O lies 0.82 Å inwards and 0.28 Å sideways from a site of Te, with 3 W at 2.03 and 2.06 (×2) Å. One H lies 0.12 Å from the sheet's middle plane, bridging two atoms, with 2 W at 1.81 and 1.84 Å. Of the host's atoms, these have drawn together: W–W from 3.52 to 3.02 Å, W–W from 3.52 to 3.04 Å and W–W from 3.52 to 3.15 Å. Its moments are opposed (a broken-symmetry state), so this isn't a true gap between multiplets."}, {"higher_by_eV": {"HSE06": 0.01}, "net_spin_μB": 2, "structure": "One O lies 0.84 Å inwards and 0.09 Å sideways from a site of Te, with 3 W at 2.05 (×2) and 2.08 Å. One H lies in the sheet's middle plane, leaning from its nearest atom, with 1 W at 1.69 Å. Of the host's atoms, these have drawn together: W–W from 3.52 to 3.08 Å (×2) and W–W from 3.52 to 3.13 Å."}]}], "lowest_neutral_shapes_of_the_search": [{"method": "r²SCAN+rVV10, roughly, in the small cell", "above_the_lowest_eV": 0.0, "net_spin_μB": 1, "structure": "One O lies 0.83 Å inwards and 0.17 Å sideways from a site of Te, with 3 W at 2.05 and 2.08 (×2) Å. One H lies 0.11 Å from the sheet's middle plane, bridging two atoms, with 2 W at 1.83 and 1.85 Å. Of the host's atoms, these have drawn together: W–W from 3.54 to 3.09 Å, W–W from 3.54 to 3.14 Å and W–W from 3.54 to 3.15 Å."}, {"method": "r²SCAN+rVV10, roughly, in the small cell", "above_the_lowest_eV": 0.11, "net_spin_μB": 1, "structure": "One O lies 0.87 Å inwards from a site of Te, with 3 W at 2.07 (×2) and 2.09 Å. One H lies in the sheet's middle plane, bridging two atoms, with 2 W at 1.88 and 1.93 Å. Of the host's atoms, these have drawn together: W–W from 3.54 to 3.14 Å and W–W from 3.54 to 3.16 Å."}, {"method": "r²SCAN+rVV10, roughly, in the small cell", "above_the_lowest_eV": 0.49, "net_spin_μB": 1, "structure": "One O lies 0.56 Å inwards from a site of Te, with 1 H at 0.98 Å and 3 W at 2.19 Å. One H lies 0.42 Å outwards from a site of Te, with 1 O at 0.98 Å. Of the host's atoms, these have drawn together: W–W from 3.54 to 3.08 Å and W–W from 3.54 to 3.11 Å (×2)."}, {"method": "r²SCAN+rVV10, roughly, in the small cell", "above_the_lowest_eV": 0.59, "net_spin_μB": 1, "structure": "One O lies 0.80 Å inwards and 0.06 Å sideways from a site of Te, with 1 H at 0.97 Å and 3 W at 2.21, 2.23 and 2.27 Å. One H lies 0.16 Å outwards and 0.05 Å sideways from a site of Te, with 1 O at 0.97 Å."}], "the_same_neutral_atoms_as_another_defect": {"lower_by_eV": {"HSE06": 0.2, "r²SCAN+rVV10": 0.17}, "method": "HSE06", "net_spin_μB": 1, "structure": "One O lies 0.84 Å inwards and 0.18 Å sideways from a site of Te, with 3 W at 2.05 Å. One H lies in the sheet's middle plane, bridging two atoms, with 2 W at 1.87 Å. Of the host's atoms, these have drawn together: W–W from 3.52 to 3.03 Å (×2) and W–W from 3.52 to 3.15 Å."}, "run_times": ["r²SCAN+rVV10 single point in our DFT code (36 atoms): 15 s on 4 vCPUs (AMD EPYC).", "r²SCAN+rVV10 rough relaxations of the search, up to eight in turn, in our DFT code, 17 runs (37 atoms): 52 to 2,057 s each on 4 vCPUs (AMD EPYC 9755).", "relaxations with a learned potential, and not DFT (37 atoms): 3 s on one shared H100.", "relaxations with the learned potential PET-MAD, and not DFT (37 atoms): 83 s on 16 vCPUs (Intel Xeon).", "r²SCAN+rVV10 single point in our DFT code, 6 runs (108 to 109 atoms): 69 to 381 s each on 16 vCPUs (AMD EPYC, AMD EPYC 9755, Intel Xeon 6975P-C, Intel Xeon Platinum 8124M).", "r²SCAN+rVV10 relaxation in our DFT code, 16 runs (109 atoms): 151 to 877 s each on 16 vCPUs (AMD EPYC 9755, Intel Xeon 6975P-C).", "HSE06 single point in our DFT code (108 atoms): 20 s on one H200.", "HSE06 relaxation in our DFT code, 17 runs (109 atoms): 16 to 68 s each on one H100.", "r²SCAN+rVV10 search for a lower electronic state in our DFT code, 4 runs (109 atoms): 776 to 829 s each on 16 vCPUs (AMD EPYC 9755, Intel Xeon 6975P-C).", "HSE06 search for a lower electronic state in our DFT code, 8 runs (109 atoms): 70 to 113 s each on one H100.", "r²SCAN+rVV10 search for a lower electronic state in our DFT code, in which at least one calculation stopped for want of memory, 2 runs (109 atoms): 430 to 470 s each on 16 vCPUs (AMD EPYC 9755).", "r²SCAN+rVV10 search for a lower electronic state in our DFT code, 2 runs (109 atoms): 30 to 32 s each on one H100.", "screened hybrid single point in our DFT code (108 atoms): 39 s on one H200.", "screened hybrid single point with a search for a lower electronic state in our DFT code, 4 runs (109 atoms): 63 to 215 s each on one H100.", "rev-vdW-DF2 single point in our DFT code (108 atoms): 44 s on 16 vCPUs (AMD EPYC).", "rev-vdW-DF2 relaxation with a search for a lower electronic state in our DFT code, 4 runs (109 atoms): 184 to 734 s each on 16 vCPUs (AMD EPYC 9755, Intel Xeon 6975P-C).", "r²SCAN+rVV10 spin–orbit single point in our DFT code (108 atoms): 17 s on one H200.", "r²SCAN+rVV10 spin–orbit single point with a search for a lower electronic state in our DFT code, 4 runs (109 atoms): 30 to 80 s each on one H100."]}